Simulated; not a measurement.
{"formula": "CsCaTiCl6", "space_group": "C2", "property": "band gap", "method": {"name": "HSE06, without phonons or spin–orbit coupling", "program": "dft", "known_error": "In our tests on 44 magnetic insulators of 3d metals, HSE06 missed the measured gap, mostly an edge of absorption, by 0.7 eV on average, and was usually too wide."}, "notes": ["Excitations within a partly filled d shell can absorb light far below this gap.", "Coordinates of k are in the reciprocal axes of the conventional cell.", "The remaining notes are on the crystal's structure and ground state.", "The crystal's structure is within 0.1 Å of space group P312.", "r²SCAN+U+rVV10 can choose the wrong magnetic order, or give one to a crystal that really has none.", "A U can give moments to a compound with one d electron that really has none, as it does the metal SrVO₃, and VO₂, whose ions really pair.", "With a U, an order of the d orbitals can distort a crystal far more than it really does."], "caution": "The crystal's structure or ground state is in some doubt; see the notes after the results.", "structure": {"cell": {"a": 6.774, "b": 11.6, "c": 7.604, "beta": 90.42}, "sites": [["Cs", "2a", 0, 0, 0], ["Ca", "2b", 0, 0.6684, 0.5], ["Ti", "2b", 0, 0.3325, 0.5], ["Cl", "4c", 0.1337, 0.4854, 0.6885], ["Cl", "4c", 0.163, 0.1932, 0.6902], ["Cl", "4c", 0.2068, 0.8252, 0.6894]], "relaxed_in": "r²SCAN+U+rVV10 (U = 1.4 eV on Ti)", "starting_structure": "a calculated one from the Alexandria database"}, "values": {"band_gap_eV": 2.79, "gap_type": "direct", "valence_top_at": "zone-boundary point k = (0, 1, 0)", "conduction_bottom_at": "zone-boundary point k = (0, 1, 0)", "least_direct_gap_eV": 2.79, "sizes_of_the_largest_moments_within_atomic_spheres_μB": {"Ti": 0.83}}, "ground_state": {"method": "r²SCAN+U+rVV10", "program": "dft", "energy_above_hull_meV_per_atom": 51, "band_gap_eV": 1.79, "magnetic_order": "ferromagnetic", "kind_of_order_is_decided_in_this_method": false}, "notes_on_the_results": {"notes": ["Both edges belong to the majority spin.", "The remaining notes are on the crystal's structure and ground state.", "The crystal's relaxation began in space group P312 with 9 atoms in the primitive cell, and didn't keep that symmetry.", "The magnetic order is undecided, since the lowest states are too close to rank with confidence."]}, "run_times": {"this_property": ["HSE06 single point with band energies (9 atoms, 3×3×3 k-mesh, bands at 5 k-points, spin-polarised): 45 s on 16 vCPUs (Intel Xeon)."]}}